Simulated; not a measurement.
{"formula": "Ti5NiZn4", "space_group": "P4/mmm", "property": "plasma frequency and Fermi velocity", "method": {"name": "r²SCAN", "program": "The DFT code and BoltzTraP2 26.3.1", "known_error": "In our tests on 28 metals, its plasma frequencies missed the measured ones by 13% in the median and were mostly too high, most of all in the magnets Fe and FeSn, at 1.7 and 2.6 times the measured."}, "notes": ["BoltzTraP2 interpolated the bands from 364 irreducible k-points. The sums over the Fermi surface are at 300 K, without spin–orbit coupling. The plasma frequency is Drude's, unscreened. All electrons are taken to have one mean free path λ, which isn't calculated. Correlations that make electrons heavier are left out.", "These are the figures of the magnetic order that is given, and can change much with that order.", "The remaining notes are on the crystal's structure and ground state.", "r²SCAN can give a metal moments that are too large, or that the real one lacks, and can choose the wrong order."], "caution": "The crystal's structure or ground state is in some doubt; see the notes after the results.", "structure": {"cell": {"a": 2.813, "c": 18.91}, "sites": [["Ti", "1a", 0, 0, 0], ["Ti", "2g", 0, 0, 0.2047], ["Ti", "2g", 0, 0, 0.4101], ["Ni", "1d", 0.5, 0.5, 0.5], ["Zn", "2h", 0.5, 0.5, 0.1023], ["Zn", "2h", 0.5, 0.5, 0.3068]], "relaxed_in": "r²SCAN", "starting_structure": "a calculated one from the Alexandria database"}, "values": {"plasma_frequency_eV": 4.21, "rms_fermi_velocity_1e5_m_per_s": 3.75, "resistivity_times_mean_free_path_1e-16_ohm_m2": 11.5, "lowest_plasma_frequency_eV": 3.09, "highest_plasma_frequency_eV": 4.67, "resistivity_times_mean_free_path_along_best_axis_1e-16_ohm_m2": 9.32, "resistivity_times_mean_free_path_along_worst_axis_1e-16_ohm_m2": 21.5, "spin_polarisation_of_current_percent": -4}, "ground_state": {"method": "r²SCAN", "program": "dft", "energy_above_hull_meV_per_atom": 28, "magnetic_order": "ferrimagnetic", "kind_of_order_is_decided_in_this_method": false}, "notes_on_the_results": {"notes": ["The plasma frequency is 4.67 eV in the ab plane and 3.09 along c, with a root mean square of 4.21.", "The resistivity times λ is 9.32 × 10⁻¹⁶ Ω m² in the ab plane and 21.5 along c, with a harmonic mean of 11.5.", "The mean plasma frequency is 2.91 eV for the majority spin and 3.04 eV for the minority spin, which add in squares. In these sums the two spins have 0.38 and 0.34 states per eV and atom, with root-mean-square velocities of 3.57 and 3.95 × 10⁵ m/s. With one relaxation time, the current's spin polarisation is 4%, in favour of the minority spin.", "The remaining notes are on the crystal's structure and ground state.", "The crystal's relaxation moved far from the starting structure.", "The magnetic order is undecided, since the lowest states are too close to rank with confidence."]}, "run_times": {"this_property": ["r²SCAN single point with band energies, 5 runs (10 atoms, 676 k-points, spin-polarised): from 20 s (bands at 70 k-points) to 35 s (bands at 320 k-points) on 16 vCPUs (AMD EPYC), summing to 2.3 min.", "BoltzTraP2, band interpolation and Boltzmann transport, 3 runs (10 atoms): from 9 s (18 bands, 70 irreducible k-points) to 11 s (20 bands, 364 irreducible k-points) on 4 vCPUs (Intel Xeon), summing to 29 s.", "Together these used 38 vCPU-minutes."]}}